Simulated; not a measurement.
{"formula": "Sr6In2P", "space_group": "P2_1/c", "property": "orbital make-up of the electronic states", "method": {"name": "r²SCAN, with Löwdin's projections of the states", "program": "our DFT code", "known_error": "In our tests on 61 crystals, our DFT code and VASP agreed within 0.05 eV on a centre and 1 point on a share nine times in ten, but another choice of orbitals often changes a share by 10 to 60% of itself, and typically moves a centre by 0.1 eV, or by 0.3 for an early metal's d and 0.7 for a metal's p."}, "notes": ["Our DFT code projects the states on free atoms' orbitals, made orthogonal by Löwdin's method, and our own script averages over energy, so counts and shares are approximate.", "A shell's centre is the mean energy of the middle 80% of its filled states, over all its element's atoms, and its marks are the means around their 10% and 90% points. Its count includes its share of the bonds, so a formally empty shell has one too.", "Energies are from the Fermi level, and states are counted down to −17 eV. A shell may have gaps between its marks, so its centre is a mean and needn't be a level. Weight in a distant band can pull a mark far out, and the centre too.", "Densities of states are of both spins, and are converged to about 5%, except beside narrow peaks and in dips. Those at the Fermi level are averaged over about 0.1 eV, so beside a steep edge they take in its tail.", "The rest of the states lies in shells that aren't named, such as most elements' outer s, or in no orbital, as between the atoms. Most metals' empty p shells aren't projected on, so their neighbours' counts and shares take in part of that weight.", "The empty d shell of Sr is projected on for the shares, and not for the counts.", "The d shell of Sr is wide enough to take in part of the neighbours' states, so its weight at the Fermi level can be too high.", "These states are calculated without spin–orbit coupling, which would split In 5p."], "caution": "The crystal's structure or ground state is in some doubt; see the notes after the results.", "structure": {"cell": {"a": 7.546, "b": 10.65, "c": 10.919, "beta": 124.01}, "sites": [["Sr", "4e", 0.1821, 0.0376, 0.3167], ["Sr", "4e", 0.2075, 0.7503, 0.0702], ["Sr", "4e", 0.3589, 0.1358, 0.0333], ["In", "4e", 0.2721, 0.0735, 0.6741], ["P", "2a", 0, 0, 0]], "relaxed_in": "r²SCAN", "starting_structure": "a calculated one from the Alexandria database"}, "values": {"filled_shells": {"In 5s": {"electrons_per_atom": 1.7, "centre_eV": -5.03, "lower_mark_eV": -5.5, "upper_mark_eV": -3.3}, "In 5p": {"electrons_per_atom": 3.3, "centre_eV": -0.86, "lower_mark_eV": -2.1, "upper_mark_eV": -0.3}, "P 3p": {"electrons_per_atom": 5.0, "centre_eV": -2.28, "lower_mark_eV": -2.7, "upper_mark_eV": -1.0}}, "states_at_the_fermi_level_per_eV_per_atom": 0.3, "mean_states_per_eV_per_atom_in_ranges_from_the_fermi_level": {"−1.5 to 0 eV": 0.71, "−0.3 to 0 eV": 0.39, "0 to 0.3 eV": 0.52, "0 to 1.5 eV": 0.71}, "shares_at_the_fermi_level_percent": {"Sr 4d": 59, "In 5p": 25, "P 3p": 2, "In 5s": 1, "the rest": 14}, "states_at_the_fermi_level_per_eV_per_atom_of_its_element": {"Sr 4d": 0.26, "In 5s": 0.015, "In 5p": 0.34, "P 3p": 0.042}}, "ground_state": {"method": "r²SCAN", "program": "our DFT code", "energy_above_hull_meV_per_atom": 67, "magnetic_order": "ferromagnetic", "kind_of_order_is_decided_in_this_method": false}, "notes_on_the_results": {"notes": ["Within 1.5 eV of the Fermi level the density of states, per eV and atom and averaged over about 0.1 eV, is highest (1.06) at −0.45 eV. It stays above half of that from −1.53 to −0.23 eV, which reaches beyond those 1.5 eV. Within 1.5 eV of the Fermi level it is lowest (0.30) at the Fermi level.", "The remaining notes are on the crystal's structure and ground state.", "DFT often gives a metal weak moments that the real one lacks, so this one's may not be real."]}, "run_times": {"this_property": ["Our DFT code, r²SCAN single point with density of states, 8 runs (18 atoms, 504-point k-mesh for the density of states, spin-polarised): from 4.1 min (80 k-points) to 14 min (210 k-points) on 16 vCPUs, summing to 62 min.", "Of these, the runs added for the analysis of the shells (methods run: r²SCAN) used 7.0 vCPU-hours.", "Of these, the runs added for the analysis of the Fermi level (methods run: r²SCAN) used 9.5 vCPU-hours.", "A calculation may also rest on runs that weren't added for it."]}}